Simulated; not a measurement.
{"formula": "Cu2SO4", "space_group": "Fddd", "property": "effective masses", "method": {"name": "r²SCAN+rVV10 without spin–orbit coupling or phonons, as the bare bands' conductivity masses, averaged over each edge's carriers at 300 K", "program": "The DFT code and BoltzTraP2 26.3.1"}, "notes": ["A carrier's mass is the harmonic mean over directions.", "The distance to the next band is the least at one k-point, among the states within 0.1 eV of the edge.", "Coordinates of k are in the reciprocal axes of the conventional cell.", "The remaining notes are on the crystal's structure and ground state.", "r²SCAN binds monovalent Cu in oxides too weakly against divalent Cu and the metal, by about 0.1 eV for each Cu atom in our test against measurement. So it makes Cu₂O unstable against CuO and Cu, though the real one is stable.", "r²SCAN+rVV10 puts Cu's and Ag's filled d levels too high, so such a compound's gap is typically 0.8 to 1.5 eV too narrow, and can close."], "caution": "Some of these results are doubtful; see the notes after them.", "structure": {"origin_choice": 2, "cell": {"a": 4.298, "b": 10.917, "c": 14.481}, "sites": [["Cu", "16g", 0.125, 0.125, 0.4303], ["S", "8a", 0.125, 0.125, 0.125], ["O", "32h", 0.0709, 0.2971, 0.4355]], "relaxed_in": "r²SCAN+rVV10", "starting_structure": "a calculated one from the Materials Project"}, "values": {"electron_mass_mₑ": 0.85, "electron_masses_by_direction_mₑ": {"along b": 0.52, "along a": 1.3, "along c": 1.3}, "electron_density_of_states_mass_mₑ": 0.92, "effective_density_of_conduction_states_at_300_K_per_cm3": 2.2e+19, "conduction_bottom_at": "Γ", "distance_to_the_next_conduction_band_eV": 0.9, "hole_mass_mₑ": 3.4, "hole_masses_by_direction_mₑ": {"along a": 2.4, "along b": 4.1, "along c": 4.9}, "hole_density_of_states_mass_mₑ": 7.5, "effective_density_of_valence_states_at_300_K_per_cm3": 5.1e+20, "valence_top_at": "near k = (0.18, 1, 1)", "distance_to_the_next_valence_band_eV": 0.0}, "ground_state": {"method": "r²SCAN+rVV10", "program": "dft", "energy_above_hull_meV_per_atom": 86, "magnetic_order": "none"}, "notes_on_the_results": {"notes": ["The gap of these bands, 1.56 eV, is well under HSE06's with spin–orbit coupling, 2.99, so their edges may be other states than the real ones, or have other shapes."], "on_the_method": {"known_error": "We have no test on bands as narrow as its holes', whose masses depend strongly on the functional, and whose real carriers often hop as small polarons."}}, "run_times": {"this_property": ["r²SCAN+rVV10 single point with band energies, 5 runs (14 atoms, 81 k-points): from 5 s (bands at 72 k-points) to 24 s (bands at 320 k-points) on 16 vCPUs, summing to 60 s.", "r²SCAN+rVV10 single point with band energies, 2 runs (14 atoms, 81 k-points): 8 s (bands at 1 k-point) and 9 s (bands at 12 k-points) on 4 vCPUs (AMD EPYC).", "BoltzTraP2, band interpolation and Boltzmann transport (14 atoms, 3 bands, 593 irreducible k-points): 26 s on 4 vCPUs (Intel Xeon).", "Together these used 19 vCPU-minutes."]}}